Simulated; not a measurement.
{"formula": "Er2Be2GeO7", "space_group": "P-42_1m", "property": "elastic stiffness", "method": {"name": "r²SCAN, from the stresses under strains of about 1% with the atoms relaxed, at 0 K", "program": "our DFT code", "known_error": "In our tests of r²SCAN on semiconductors and insulators without moments, the bulk modulus was typically 6% from the measured one (167 crystals), and the shear modulus 4%, mostly too high (57)."}, "notes": ["The constants are the independent ones, in Voigt's notation, with x along a and y in the plane of a and b.", "The first three moduli are a polycrystal's, as Hill's means of Reuss's and Voigt's bounds, and they give the sound speeds and the Debye temperature. The hydrostatic bulk modulus is a single crystal's, in the limit of zero pressure. The minimum conductivity is Cahill's estimate of what vibrations alone would carry in the same solid fully disordered, at high temperature, and isn't the crystal's.", "An elastically stable crystal can still have unstable vibrations.", "With 4f held in the core, any softening from those electrons' order or their response to a strain is left out. In our tests on 19 such crystals of trivalent lanthanides, eight of them elements, the bulk modulus was typically 4% from the measured one.", "The remaining notes are on the crystal's structure and ground state.", "Er is calculated as trivalent, with its 4f electrons held in the core, so their moment and levels are left out. Its PAW file is pslibrary's, regenerated with an added f projector that was set by agreement with VASP.", "The gap in r²SCAN is usually too narrow, but the 4f levels that are left out, above all Pr's and Tb's, can really lie inside a wide gap, and make the real one narrower still."], "structure": {"cell": {"a": 7.332, "c": 4.75}, "sites": [["Er", "4e", 0.1578, 0.6578, 0.4939], ["Be", "4e", 0.3643, 0.8643, 0.0498], ["Ge", "2a", 0, 0, 0], ["O", "2c", 0, 0.5, 0.8104], ["O", "4e", 0.3577, 0.8577, 0.7177], ["O", "8f", 0.0822, 0.1706, 0.78]], "relaxed_in": "r²SCAN", "starting_structure": "a measured one from the Crystallography Open Database"}, "values": {"bulk_modulus_GPa": 171, "shear_modulus_GPa": 90.6, "young_modulus_GPa": 231, "poisson_ratio": 0.28, "elastically_stable": true, "elastic_constants_GPa": {"C11": 300, "C12": 133, "C13": 93.0, "C33": 305, "C44": 77.7, "C66": 108}, "density_g_per_cm3": 6.99, "hydrostatic_bulk_modulus_GPa": 171, "bulk_modulus_bounds_GPa": [171, 172], "shear_modulus_bounds_GPa": [89.4, 91.7], "universal_anisotropy_index": 0.14, "bulk_over_shear_modulus": 1.89, "young_moduli_along_x_y_z_GPa": [231, 231, 265], "linear_compressibilities_along_x_y_z_per_TPa": [1.84, 1.84, 2.15], "longitudinal_sound_speed_km_per_s": 6.47, "transverse_sound_speed_km_per_s": 3.6, "mean_sound_speed_km_per_s": 4.01, "debye_temperature_K": 543, "minimum_lattice_thermal_conductivity_W_per_m_K": 1.6}, "ground_state": {"method": "r²SCAN", "program": "our DFT code", "energy_above_hull_meV_per_atom": 0, "magnetic_order_without_4f_moments": "none"}, "run_times": {"this_property": ["Our DFT code, r²SCAN relaxation in a fixed cell for the elastic constants, 5 runs (24 atoms, 72 k-points): from 10 s (1 step) to 44 s (5 steps) on 16 vCPUs (AMD EPYC), summing to 2.4 min."]}}